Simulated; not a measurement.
{"formula": "PbNb2O6", "space_group": "R3m", "property": "Bader charges", "method": {"name": "r²SCAN, with Bader's analysis of the density", "program": "our DFT code", "known_error": "In our tests on over 100 crystals, our DFT code's and VASP's mean charges of an element differed by 0.01 e in the median, and by about 0.3 e at most, in perchlorates, where our DFT code's match a calculation with all the electrons."}, "notes": ["Sites are numbered by element in the order of the structure's list, and are given only where an element's atoms differ by 0.05 e or more.", "A Bader charge is not an oxidation state: in a salt it's usually smaller, and in an alloy it also counts how the atoms share the space.", "Our own script averages the atoms' charges, and gives any maximum of the density on a bond between two like atoms of a non-metal or metalloid to those atoms.", "The values leave out spin–orbit coupling.", "The remaining notes are on the crystal's structure and ground state.", "A real form can lie above another if it is made at high pressure or temperature. DFT can also misrank two forms, as r²SCAN puts rutile above anatase, and hcp Co above bcc.", "In a wide-gap oxide of Ti, V, Nb, Ta, Mo or W, the gap in r²SCAN is typically 0 to 15% below the measured edge of absorption, by our tests."], "caution": "The crystal's structure or ground state is in some doubt; see the notes after the results.", "values": {"mean_charges_e": {"Pb": 1.47, "Nb": 2.88, "O": -1.2}, "charges_of_unlike_sites_e": {"Pb1": 1.44, "Pb2": 1.52, "Pb3": 1.44, "O1": -1.27, "O2": -1.19, "O3": -1.19, "O4": -1.26, "O5": -1.16}, "mean_basin_volumes_Å3": {"Pb": 23.6, "Nb": 9.1, "O": 13.7}}, "structure": {"cell": {"a": 10.557, "c": 11.554}, "sites": [["Pb", "3a", 0, 0, 0], ["Pb", "3a", 0, 0, 0.3016], ["Pb", "3a", 0, 0, 0.6436], ["Nb", "18c", 0.0184, 0.3382, 0.1486], ["O", "9b", 0.0938, 0.9062, 0.1373], ["O", "9b", 0.1528, 0.8472, 0.8], ["O", "9b", 0.1814, 0.8186, 0.528], ["O", "9b", 0.2354, 0.7646, 0.187], ["O", "18c", 0.001, 0.2816, 0.3286]], "relaxed_in": "r²SCAN", "starting_structure": "a calculated one from the Materials Project"}, "ground_state": {"method": "r²SCAN", "program": "our DFT code", "energy_above_hull_meV_per_atom": 7, "magnetic_order": "none"}, "notes_on_the_results": {"notes": ["The remaining notes are on the crystal's structure and ground state.", "The crystal lies 7 meV per atom above another structure of this formula, one built by analogy with a form of SnNb₂O₆, in space group C2/c."]}, "run_times": {"this_property": ["Our DFT code, r²SCAN single point with Bader charges (27 atoms, 5×5×5 k-mesh): 14 s on 16 vCPUs (AMD EPYC)."]}}